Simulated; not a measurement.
{"formula": "KEuZnTe3", "space_group": "Cmcm", "property": "electric field gradients and quadrupole couplings", "method": {"name": "r²SCAN+rVV10", "program": "dft", "known_error": "In our tests on 74 crystals, none a known magnet or with a U, 83 quadrupole couplings lay typically 10% from the measured ones, but small ones can be far off, and in four salts with nearly degenerate d orbitals Fe's Mössbauer splittings were mostly 1.6 to 3 times too large."}, "notes": ["The gradients are for atoms at rest. Vzz is the tensor's principal value of largest size. A coupling is the size of eQVzz/h, for the isotope's tabulated quadrupole moment Q (Stone, IAEA, INDC(NDS)-0833, 2021). A site's number counts its element's sites in the structure's order.", "Spin–orbit coupling is left out, which can move the gradients at and beside Eu and Te. In our tests it moved some heavy elements' by next to nothing, and Bi's in Bi₂Se₃ by over half.", "We haven't compared a gradient at Eu with measurement, so the known error doesn't cover it.", "The gradients are those of the magnetic state, whose order, uneven filling of the orbitals or slight distortion can give a site a gradient or an asymmetry that the structure's symmetry forbids. Where it makes a site's atoms differ, the largest is given. An NQR line leaves out the hyperfine field of that order, which would split it.", "The remaining notes are on the crystal's structure and ground state.", "r²SCAN puts Eu's filled 4f levels too high, which narrows the gap of a compound of divalent Eu or closes it, and its volume can be 5% too small."], "caution": "Some of these results are doubtful; see the notes after them.", "values": {"sites": {"K": {"Vzz_1e21_V_per_m2": -0.28, "asymmetry": 0.29, "isotope": "39K", "quadrupole_coupling_size_MHz": 0.402, "highest_NQR_line_MHz": 0.204}, "Eu": {"Vzz_1e21_V_per_m2": -1.0, "asymmetry": 0.46, "isotope": "151Eu", "quadrupole_coupling_size_MHz": 21.9, "highest_NQR_line_MHz": 6.34}, "Zn": {"Vzz_1e21_V_per_m2": -2.57, "asymmetry": 0.52, "Vzz_axis": "along c", "isotope": "67Zn", "quadrupole_coupling_size_MHz": 7.58, "highest_NQR_line_MHz": 2.17}, "Te1": {"Vzz_1e21_V_per_m2": -19.8, "asymmetry": 0.83}, "Te2": {"Vzz_1e21_V_per_m2": 19.1, "asymmetry": 0.13}}}, "structure": {"cell": {"a": 4.394, "b": 15.283, "c": 11.976}, "sites": [["K", "4c", 0, 0.2541, 0.25], ["Eu", "4a", 0, 0, 0], ["Zn", "4c", 0, 0.5404, 0.25], ["Te", "4c", 0, 0.9336, 0.25], ["Te", "8f", 0, 0.3624, 0.5679]], "relaxed_in": "r²SCAN+rVV10", "starting_structure": "a guess, made by putting other elements into a structure that a learned potential had relaxed, and scaling its cell"}, "ground_state": {"method": "r²SCAN+rVV10", "program": "dft", "energy_above_hull_meV_per_atom": 44, "magnetic_order": "antiferromagnetic"}, "notes_on_the_results": {"notes": ["At K, Eu, Te1 and Te2, a coarser mesh of k-points may change the gradient by up to a quarter, or by 0.04 × 10²¹ V/m² where it is small.", "Where the asymmetry is near 1, Vzz's sign and axis say little.", "The remaining notes are on the crystal's structure and ground state.", "r²SCAN+rVV10 can choose the wrong magnetic order in a metal."]}, "run_times": {"this_property": ["r²SCAN+rVV10 single point with electric field gradients, 2 runs (24 atoms, spin-polarised): 2.2 min (144 k-points) and 18 min (240 k-points) on 16 vCPUs."]}}